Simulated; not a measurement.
{"formula": "Rb3PaSe4", "space_group": "Cmmm", "property": "refractive index and optical absorption", "method": {"name": "r²SCAN+rVV10 by independent particles, moved to HSE06's gap, without excitons, local fields, phonons or spin–orbit coupling", "program": "dft", "known_error": "In our tests on 54 crystals with direct gaps over 1.2 eV, it missed the refractive index measured below the gap by 3% on average, while Abbe numbers were about a quarter too high, and absorption near the edge was often only half the measured."}, "notes": ["If p, d or f levels of Pa form a band edge, spin–orbit coupling mixes them, which can brighten a weak or forbidden transition, though not one that parity forbids, and can shrink the spread between polarisations. r²SCAN+rVV10 misplaces the f levels of Pa, so the transitions from or to them are unreliable.", "The onsets share the error of HSE06's gap. In our three tests on gaps that end in an empty f level, HSE06 without spin–orbit coupling lay 0 to 1.1 eV above the measured optical gap.", "Coordinates of k are in the reciprocal axes of the conventional cell.", "The remaining notes are on the crystal's structure and ground state.", "Few compounds of Pa have been made, so a missing competing phase is likelier than usual.", "The gap in r²SCAN+rVV10 is typically 20 to 30% too narrow, by our tests.", "With spin–orbit coupling a gap in r²SCAN+rVV10 is usually too narrow, so it needn't be nearer the real one than the gap without."], "caution": "Some of these results are doubtful; see the notes after them.", "values": {"refractive_index_at_long_wavelengths": 2.16, "electronic_permittivity": 4.66, "refractive_index_at_589_nm": 2.33, "refractive_index_at_589_nm_by_polarisation": {"along a": 2.14, "along b": 2.43, "along c": 2.41}, "birefringence_at_long_wavelengths": 0.216, "birefringence_at_589_nm": 0.291, "abbe_number": null, "onset_of_direct_absorption_at_1_per_μm_eV": 2.55, "onset_above_band_gap_eV": 0.36, "onset_of_direct_absorption_at_10_per_μm_eV": 3.08, "direct_absorption_at_589_nm_per_μm": 0, "efficiency_of_an_ideal_solar_cell_0.5_μm_thick_by_direct_absorption_percent": 9.7}, "structure": {"cell": {"a": 9.566, "b": 13.227, "c": 4.389}, "sites": [["Rb", "2a", 0, 0, 0], ["Rb", "4f", 0.25, 0.25, 0.5], ["Pa", "2b", 0.5, 0, 0], ["Se", "4h", 0.303, 0, 0.5], ["Se", "4i", 0, 0.2974, 0]], "relaxed_in": "r²SCAN+rVV10", "starting_structure": "a calculated one from the Alexandria database"}, "ground_state": {"method": "r²SCAN+rVV10", "program": "dft", "energy_above_hull_meV_per_atom": 41, "magnetic_order": "none"}, "notes_on_the_results": {"notes": ["Every transition is moved up by 0.97 eV, which makes the least direct gap 2.42 eV, as in HSE06. The band gap in HSE06 is 2.20 eV, and without phonons nothing is absorbed between the two.", "The transition across r²SCAN+rVV10's least direct gap, at the zone-boundary point k = (0, 1, 0), is forbidden or nearly so: its Kane energy 2|p|²/m is under 0.01 eV. The first transition at that point whose mean Kane energy is 1 eV or more lies 2.02 eV higher.", "Some polarisation reaches 1 per μm at 2.52 eV, and at 2.91 eV all of them do, a spread of 0.39 eV. By axis, it is first reached at 2.91 eV along a, 2.70 eV along b and 2.52 eV along c.", "Up to 9 eV, the mean ε₂, smoothed by 0.1 eV, has peaks of 4.0 at 3.7 eV, 3.0 at 4.4 eV, 7.1 at 5.3 eV and 3.8 at 6.8 eV.", "The mean index rises by 0.2614 from 656 to 486 nm, for an Abbe number of 5.1, which doesn't count, since the crystal absorbs at or near those wavelengths.", "Sunlight (AM1.5G) offers 10.7 mA/cm² above the band gap of 2.20 eV, of which a film 500 nm thick on a mirror, with no reflection at its front, absorbs 5.6 by direct transitions. With only the radiative loss of a perfect absorber with that gap, a film's efficiency would be 9.7%.", "Spin–orbit coupling, which is left out, narrows the least direct gap by 0.23 eV, and may move the onsets by as much.", "The remaining notes are on the crystal's structure and ground state.", "The crystal lies 41 meV per atom above another structure of this formula, one built by analogy with a form of Rb₃USe₄, in space group P2/c."]}, "run_times": {"this_property": ["HSE06 single point with band energies (8 atoms, 54 k-points, bands at 4 k-points): 79 s on 16 vCPUs (AMD EPYC).", "r²SCAN+rVV10 single point with independent-particle optics (8 atoms, 72 k-points, 36-point k-mesh for the optics, 112 bands, k·p interpolation between the k-points): 82 s on 4 vCPUs (Intel Xeon).", "r²SCAN+rVV10 single point with independent-particle optics (8 atoms, 72 k-points, 1 k-point for the optics, 26 empty bands): 68 s on 4 vCPUs (Intel Xeon).", "Together these used 31 vCPU-minutes."]}}